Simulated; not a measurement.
{"formula": "AuScSnTe3", "space_group": "P2_1/m", "property": "Seebeck coefficient against doping and temperature", "of": {"carriers": "electrons"}, "method": {"name": "Boltzmann equation at a constant relaxation time, on HSE06's bands with spin–orbit coupling, as our own script fitted them to its levels and r²SCAN's", "program": "The DFT code and BoltzTraP2 26.3.1", "known_error": "In our tests on 16 doped crystals with gaps under 1 eV in r²SCAN, it missed 66 measured coefficients by 20 μV/K in the median, and nine in ten by under 70."}, "notes": ["BoltzTraP2 interpolated the bands from 667 k-points that symmetry leaves distinct, and misses further points near the edges by about 3 meV.", "The undoped values hang on the gap, and the coefficient above all on the assumption that electrons and holes have the same relaxation time. At 300 K they hold only for a perfect crystal, since a real one's defects can outnumber so few carriers.", "Each mass is that of one parabolic band with as many electrons and the same conductivity or Seebeck coefficient. Those are of the electrons alone, and count the undoped crystal's own among them.", "The values without an axis are for grains of all orientations side by side. In so low a symmetry the axes are the conductivity's principal ones, which are found anew at each doping and temperature.", "While one sign of carrier conducts, the coefficient depends on how the relaxation time changes with energy, and not on its length. The second set of values has scattering in proportion to the density of states, which in doped crystals missed measurements by more, nearly always falling short, and sometimes had the wrong sign.", "Doping only moves the Fermi level in the static crystal's bands, which is crude at 10²¹ per cm³. Phonon drag and polarons are left out, and whether the crystal can be so doped or so heated isn't calculated.", "The remaining notes are on the crystal's structure and ground state.", "Without spin–orbit coupling, a narrow gap in r²SCAN+rVV10 of a compound of Sb, Te, Hg or Tl can be too wide as well as too narrow."], "caution": "Some of these results are doubtful; see the notes after them.", "values": {"net_doping_per_cm3": [1e+18, 1e+19, 1e+20, 1e+21], "seebeck_coefficient_microvolt_per_K": {"300 K": [-478, -285, -131, -52], "600 K": [-361, -409, -231, -91], "900 K": [50, -230, -284, -118]}, "seebeck_coefficient_with_scattering_by_density_of_states_microvolt_per_K": {"300 K": [-407, -214, -60, -10], "600 K": [-282, -312, -135, -25], "900 K": [120, -119, -188, -50]}, "seebeck_coefficient_by_axis_microvolt_per_K": {"best conducting": {"300 K": [-485, -291, -133, -42], "600 K": [-462, -404, -221, -76], "900 K": [214, -326, -272, -103]}, "second": {"300 K": [-457, -263, -109, -60], "600 K": [-223, -388, -218, -98], "900 K": [-90, -82, -278, -128]}, "third": {"300 K": [-515, -323, -174, -67], "600 K": [-320, -463, -283, -113], "900 K": [-19, -244, -324, -138]}}, "conductivity_over_relaxation_time_1e18_per_ohm_m_s": {"300 K": [0.065, 0.64, 5.4, 41], "600 K": [0.071, 0.51, 4.7, 36], "900 K": [0.56, 0.66, 4.0, 31]}, "conductivity_over_relaxation_time_by_axis_1e18_per_ohm_m_s": {"best conducting": {"300 K": [0.11, 1.1, 9.5, 62], "600 K": [0.11, 0.85, 8.0, 54], "900 K": [0.7, 0.93, 6.4, 45]}, "second": {"300 K": [0.067, 0.65, 4.6, 31], "600 K": [0.069, 0.43, 3.8, 28], "900 K": [0.65, 0.65, 3.2, 25]}, "third": {"300 K": [0.02, 0.2, 2.0, 29], "600 K": [0.036, 0.23, 2.4, 27], "900 K": [0.33, 0.4, 2.4, 24]}}, "undoped_seebeck_coefficient_microvolt_per_K": {"300 K": 213, "600 K": 132, "900 K": 88}, "undoped_seebeck_coefficient_with_scattering_by_density_of_states_microvolt_per_K": {"300 K": 130, "600 K": 150, "900 K": 149}, "undoped_seebeck_coefficient_by_axis_microvolt_per_K": {"best conducting": {"300 K": 76, "600 K": -15, "900 K": 243}, "second": {"300 K": 333, "600 K": 304, "900 K": -44}, "third": {"300 K": 317, "600 K": 79, "900 K": 4}}, "undoped_conductivity_over_relaxation_time_1e18_per_ohm_m_s": {"300 K": 0.0001, "600 K": 0.056, "900 K": 0.57}, "undoped_conductivity_over_relaxation_time_by_axis_1e18_per_ohm_m_s": {"best conducting": {"300 K": 0.00014, "600 K": 0.069, "900 K": 0.73}, "second": {"300 K": 0.00012, "600 K": 0.069, "900 K": 0.65}, "third": {"300 K": 4.8e-05, "600 K": 0.03, "900 K": 0.33}}, "undoped_carriers_of_each_sign_per_cm3": {"300 K": 640000000000000.0, "600 K": 4.2e+17, "900 K": 5.3e+18}, "fermi_level_above_the_conduction_band_bottom_eV": {"300 K": [-0.08, -0.02, 0.07, 0.24], "600 K": [-0.22, -0.11, 0.02, 0.22], "900 K": [-0.27, -0.21, -0.04, 0.19]}, "conductivity_mass_in_electron_masses": {"300 K": [0.43, 0.44, 0.53, 0.69], "600 K": [0.55, 0.56, 0.6, 0.78], "900 K": [0.68, 0.68, 0.71, 0.9]}, "seebeck_mass_in_electron_masses": {"300 K": [0.89, 0.9, 1.1, 1.8], "600 K": [1.2, 1.2, 1.3, 1.6], "900 K": [1.4, 1.4, 1.4, 1.5]}, "highest_power_factor_over_relaxation_time_1e10_W_per_m_K2_s": {"300 K": 14, "600 K": 35, "900 K": 49}, "doping_at_that_power_factor_per_cm3": {"300 K": 5e+20, "600 K": 5e+20, "900 K": 5e+20}, "seebeck_coefficient_at_that_power_factor_microvolt_per_K": {"300 K": -76, "600 K": -133, "900 K": -164}, "with_a_coefficient_of_at_least_100_microvolt_per_K": {"highest_power_factor_over_relaxation_time_1e10_W_per_m_K2_s": {"300 K": 12}, "doping_at_that_power_factor_per_cm3": {"300 K": 2e+20}, "seebeck_coefficient_at_that_power_factor_microvolt_per_K": {"300 K": -101}}, "gap_of_these_bands_eV": 0.54}, "structure": {"cell": {"a": 8.104, "b": 4.185, "c": 10.332, "beta": 107.69}, "sites": [["Au", "2e", 0.1063, 0.25, 0.0992], ["Sc", "2e", 0.7151, 0.25, 0.6807], ["Sn", "2e", 0.3014, 0.25, 0.7866], ["Te", "2e", 0.0484, 0.25, 0.343], ["Te", "2e", 0.5667, 0.25, 0.3783], ["Te", "2e", 0.7021, 0.25, 0.9649]], "relaxed_in": "r²SCAN+rVV10", "starting_structure": "a calculated one from the Alexandria database"}, "ground_state": {"method": "r²SCAN+rVV10", "program": "dft", "energy_above_hull_meV_per_atom": 72, "magnetic_order": "none"}, "notes_on_the_results": {"notes": ["The bands are r²SCAN's, corrected by a fit to HSE06's own levels at 48 k-points. Near the edges the fit misses a point that is left out of it by about 18 meV, on average.", "The bands have a gap of 0.54 eV, against a gap of 0.29 eV in r²SCAN with spin–orbit coupling. HSE06 was made self-consistent on a thin k-mesh, which can widen a narrow gap by about 0.05 eV.", "Within 0.3 eV of their bottom, the conduction bands have minima at a point near k = (0.08, 0, 0.28) (2 valleys) and at a point near k = (0.23, 0.44, 0.19) (4 valleys, 0.12 eV higher). Here k is in the reciprocal axes of the conventional cell. Near the valence band's top the fit misses one of HSE06's own levels by 31 meV. Valleys with a barrier of under 15 meV between them count as one.", "The undoped crystal's own electrons and holes change the coefficient by 10 μV/K or more up to 10¹⁸ per cm³ at 600 K and up to 10¹⁹ at 900 K, and the second set's often at heavier doping and lower temperature too. Those values, of which some even have their sign reversed, hang on the gap, and on giving electrons and holes the same relaxation time.", "The highest power factor is sought among the dopings of 10¹⁷ to 10²¹ per cm³ that give the coefficient the carriers' own sign, and leave the Fermi level within 0.5 eV of the gap. At 300 K its coefficient is under 100 μV/K in size, so the carriers' own conduction of heat would leave a poor thermoelectric."]}, "run_times": {"this_property": ["r²SCAN single point, 2 runs (12 atoms): 12 s (30 k-points) and 28 s (120 k-points) on 4 vCPUs (AMD EPYC).", "r²SCAN single point with band energies (12 atoms, 60 k-points, bands at 137 k-points): 14 s on 16 vCPUs (AMD EPYC).", "r²SCAN single point with band energies, 2 runs (12 atoms, 60 k-points): 19 s (bands at 11 k-points) and 28 s (bands at 33 k-points) on 4 vCPUs (AMD EPYC).", "r²SCAN+SOC single point with band energies, 16 runs (12 atoms, 60 k-points): from 13 s (bands at 16 k-points) to 97 s (bands at 60 k-points) on 16 vCPUs, summing to 13 min.", "Gaussian-process model of a hybrid's correction to the bands, 4 runs: 3 to 4 s each on 4 vCPUs (Intel Xeon), summing to 14 s.", "HSE06+SOC single point with band energies, 4 runs (12 atoms, 12 k-points, light settings): from 70 s (bands at 12 k-points) to 3.5 min (bands at 9 k-points) on 32 vCPUs, summing to 8.7 min.", "BoltzTraP2, band interpolation and Boltzmann transport (12 atoms, 9 bands, 667 irreducible k-points): 21 s on 4 vCPUs (Intel Xeon).", "BoltzTraP2, band interpolation and search for valleys (12 atoms, 9 bands, 667 irreducible k-points): 15 s on 4 vCPUs (Intel Xeon).", "Together these used 8.4 vCPU-hours."]}}